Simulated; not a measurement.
{"formula": "K2Fe3(P2O7)2·2H2O", "space_group": "P2_1/c", "property": "Bader charges", "method": {"name": "r²SCAN+U (U = 2.5 eV on Fe), with Bader's analysis of the density", "program": "our DFT code", "known_error": "In our tests on over 100 crystals, our DFT code's and VASP's mean charges of an element differed by 0.01 e in the median, and by about 0.3 e at most, in perchlorates, where our DFT code's match a calculation with all the electrons."}, "notes": ["Sites are numbered by element in the order of the structure's list, and are given only where an element's atoms differ by 0.05 e or more.", "A Bader charge is not an oxidation state: in a salt it's usually smaller, and in an alloy it also counts how the atoms share the space.", "Our own script averages the atoms' charges, and gives any maximum of the density on a bond between two like atoms of a non-metal or metalloid to those atoms.", "The remaining notes are on the crystal's structure and ground state.", "In our tests on oxides, the gap in r²SCAN with a U missed measured ones by 0.5 eV on average, and was about as often too wide as too narrow.", "r²SCAN+U can choose the wrong magnetic order, or give one to a crystal that really has none."], "structure": {"cell": {"a": 9.095, "b": 8.207, "c": 9.347, "beta": 97.94}, "sites": [["K", "4e", 0.4229, 0.2285, 0.0192], ["Fe", "2a", 0, 0, 0], ["Fe", "4e", 0.1388, 0.6427, 0.9981], ["H", "4e", 0.2193, 0.0362, 0.7298], ["H", "4e", 0.3806, 0.5045, 0.2078], ["P", "4e", 0.0988, 0.1988, 0.2896], ["P", "4e", 0.3041, 0.5638, 0.7319], ["O", "4e", 0.0078, 0.2039, 0.1404], ["O", "4e", 0.0353, 0.079, 0.389], ["O", "4e", 0.1344, 0.1366, 0.8601], ["O", "4e", 0.1848, 0.6254, 0.6128], ["O", "4e", 0.2596, 0.1261, 0.2636], ["O", "4e", 0.2798, 0.4952, 0.1547], ["O", "4e", 0.3053, 0.6526, 0.8747], ["O", "4e", 0.4553, 0.5493, 0.6849]], "relaxed_in": "r²SCAN+U (U = 2.5 eV on Fe)", "starting_structure": "a measured one from the Crystallography Open Database"}, "values": {"mean_charges_e": {"K": 0.89, "Fe": 1.56, "H": 0.63, "P": 3.86, "O": -1.53}, "charges_of_unlike_sites_e": {"O1": -1.55, "O2": -1.55, "O3": -1.55, "O4": -1.56, "O5": -1.61, "O6": -1.29, "O7": -1.55, "O8": -1.56}, "mean_basin_volumes_Å3": {"K": 20.4, "Fe": 9.7, "H": 1.7, "P": 2.9, "O": 15.9}}, "ground_state": {"method": "r²SCAN+U", "program": "our DFT code", "energy_above_hull_meV_per_atom": 0, "magnetic_order": "antiferromagnetic"}, "run_times": {"this_property": ["Our DFT code, r²SCAN+U single point with Bader charges (58 atoms, 54 k-points, spin-polarised): 1.8 min on 16 vCPUs (AMD EPYC)."]}}